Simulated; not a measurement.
{"conductor": "Al3Ti (D022)", "space_group": "I4/mmm (139)", "shape": "a free-standing wire along [100]", "atoms_in_the_bare_cut's_repeat": "Al3Ti", "nominal_diameter_nm_at_r²SCAN's_lattice": 0.46, "series": ["The wires of Al3Ti (D022) along [100]"], "about": "The ballistic conductance counts the channels that are open along the current, with the atoms at rest. It's the most that this perfect periodic structure could pass, with ideal contacts, and isn't a resistivity: a real line conducts far less once it's longer than a mean free path, and roughness can scatter its surface's states most.", "method": "Plane-wave PAW DFT in VASP, in r²SCAN, PBEsol and RPBE, at 450 eV, with the datasets Al and Ti_pv, about 11 Å of vacuum and no dipole correction. The structure is r²SCAN's, and in PBEsol and RPBE it's scaled evenly to that method's own bulk volume, without being relaxed again. The self-consistent run, which gives the work function, has a Gaussian smearing of 0.06 eV, and k-points that span 150 Å or more. In its fixed potential we took the bands and their slopes at 80 k-points in r²SCAN, on a mesh that is 8 times as fine near the Fermi level. Our own script then continued each level linearly across its cell of that mesh, found the chemical potential at 300 K, and averaged the number of open channels over the electrons' energies. The bulk's values are calculated likewise, along the same direction. The nominal diameter and cross-section are those of a cylinder that holds the conductor's atoms at the bulk's mean volume for an atom. The excess energy is at 0 K, over as much of the bulk crystal as its atoms make. 1 fΩ m² is 10⁻¹⁵ Ω m², and one quantum is 77.5 µS.", "structure_found_by": "Of the round cuts of about this diameter through the crystal, we took the one that breaks the fewest bonds for its girth and keeps near the formula, by a count of bonds and not by DFT. It keeps r²SCAN's bulk lattice along its axis, in the shortest repeat. PBEsol relaxed all its atoms, both as cut and from a shaken start with no symmetry. The shaken one ended no lower, to within 4 meV, so r²SCAN then relaxed the other. Longer repeats and other packings weren't searched, so it needn't be the lowest form, and a real wire might reconstruct or break up. r²SCAN's relaxation has 0.1 eV of smearing, and k-points that span 80 Å or more. With those it also tried a start with parallel moments. The cell is 0.218 eV lower with moments, so it was relaxed again with them, and the other methods start from those. Each method's final run also started from larger moments, whose state is taken, with no further relaxation, if it's over 3 meV lower. r²SCAN was also searched again with its final run's settings, from parallel and mixed moments, and the lowest settled state is taken if it's over 3 meV lower, in that method alone and with no further relaxation. Another magnetic order may be lower still.", "tests": "Our sums gave free electrons' exact conductance within 1% in one, two and three dimensions, but they can miscount at a node or a small gap, usually upwards, unless the mesh there is very fine. Several metals' bulk conductances are within about 1% of those that a second code, our DFT code, gave by another method, and CoSi's and CuAl2's within 3%. A finer mesh moved most tested bulks' by at most about 1%. In six wires, of Cu, Ru, Mo, NiAl, CoSi and NbAs, a cutoff of 600 eV, 5 Å more vacuum or denser k-points in the self-consistent run moved r²SCAN's conductance by at most 1.3%, its excess energy by 0.2% and its work function by 0.09 eV (2%). Two other settings matter more. ", "lab_check": "The conductance hasn't been checked against measurements. The work functions missed our check, on 24 clean faces of ten elements, in films of 1.5 nm or more, against Derry, Kern and Worth's recommended values (as arXiv:1902.07811 quotes them). On average r²SCAN's were 0.28 eV (5.9%) off, PBEsol's 0.20 eV (4.2%) and RPBE's 0.41 eV (8.7%), mostly too low, where our mark was 5%. Their changes between faces were 38 to 43% off, against a mark of 35%, though about 89% had the right sign.", "doubts": ["Some of these results are doubtful; see the notes after them."], "results": {"r²SCAN": {"ballistic_conductance_along": {"[100]": {"in_quanta_of_2e2_over_h": 0.0161, "per_area_of_the_cross_section_per_fOhm_m2": 0.0076, "the_bulk's_per_fOhm_m2": 0.551, "over_the_bulk's": 0.0138, "quanta_with_the_chemical_potential_shifted_by_eV": {"-0.2": 1.14, "-0.1": 0.222, "+0.1": 0.29, "+0.2": 0.951}, "conductivity_over_the_bulk's_if_all_states_had_one_lifetime": 0.0041}}, "gap_eV": 0.22, "density_of_states_at_the_chemical_potential_per_eV_and_atom_of_the_conductor": 0.0214, "the_bulk's_density_of_states": 0.395, "work_function_eV": 3.8, "excess_energy_eV_per_atom": 1.785, "excess_energy_per_nominal_surface_J_m2": 2.09, "moments_in_the_atoms'_spheres_muB": {"least": -0.1, "most": 1.14, "sum": 1.04}}, "PBEsol": {"lengths_scaled_by": 0.999, "ballistic_conductance_along": {"[100]": {"in_quanta_of_2e2_over_h": 2.35, "per_area_of_the_cross_section_per_fOhm_m2": 1.12, "the_bulk's_per_fOhm_m2": 0.55, "over_the_bulk's": 2.03, "quanta_with_the_chemical_potential_shifted_by_eV": {"-0.2": 3.93, "-0.1": 3.58, "+0.1": 1.96, "+0.2": 1.15}, "percent_in_the_up_spin": 52, "conductivity_over_the_bulk's_if_all_states_had_one_lifetime": 1.39}}, "density_of_states_at_the_chemical_potential_per_eV_and_atom_of_the_conductor": 1.23, "the_bulk's_density_of_states": 0.424, "work_function_eV": 3.9, "excess_energy_eV_per_atom": 1.843, "excess_energy_per_nominal_surface_J_m2": 2.16, "moments_in_the_atoms'_spheres_muB": {"least": 0.0, "most": 0.17, "sum": 0.19}}, "RPBE": {"lengths_scaled_by": 1.0133, "ballistic_conductance_along": {"[100]": {"in_quanta_of_2e2_over_h": 1.7, "per_area_of_the_cross_section_per_fOhm_m2": 0.783, "the_bulk's_per_fOhm_m2": 0.537, "over_the_bulk's": 1.46, "quanta_with_the_chemical_potential_shifted_by_eV": {"-0.2": 2.12, "-0.1": 1.84, "+0.1": 1.45, "+0.2": 2.08}, "percent_in_the_up_spin": 34, "conductivity_over_the_bulk's_if_all_states_had_one_lifetime": 0.926}}, "density_of_states_at_the_chemical_potential_per_eV_and_atom_of_the_conductor": 0.931, "the_bulk's_density_of_states": 0.438, "work_function_eV": 3.7, "excess_energy_eV_per_atom": 1.583, "excess_energy_per_nominal_surface_J_m2": 1.8, "moments_in_the_atoms'_spheres_muB": {"least": -0.04, "most": 0.89, "sum": 0.91}}}, "agreement_on_the_conductance_per_area": {"[100]": {"range_across_methods_as_percent_of_their_mean": 174, "it_is": "above the bulk's in some methods, and below it in others"}}, "inside_the_wire": {"about": "In r²SCAN.", "a_bond_joins_atoms_of_the_ideal_cut_within_A": 3.24, "percent_of_the_bulk's_bonds_lost": 58, "mean_change_in_a_bond's_length_percent": -4.7, "widest_distance_across_between_nuclei_A": 2.7, "percent_of_atoms_that_lost_a_bond": 100}, "structure_in_r²SCAN": {"repeat_A": [[3.8223, 0.0, 0.0]], "currents'_directions": {"[100]": [1.0, 0.0, 0.0]}, "atoms_A": [["Ti", 0.0, 2.603, 5.146], ["Al", 1.911, 2.48, 6.962], ["Al", 1.911, 4.415, 5.022], ["Al", 0.0, 4.402, 6.945]], "their_moments_muB": [1.14, -0.1, -0.1, 0.1]}, "notes_on_the_results": {"doubts": ["It has moments in r²SCAN, unlike the bulk in these runs. r²SCAN tends to overestimate a metal's moments, so they may be too large or spurious.", "The methods differ by over half on the largest moment, which is part of their spread.", "In r²SCAN it has a gap, so only thermal carriers conduct, and their number is very unsure, as these functionals usually underestimate gaps. The work function is then counted from within that gap.", "In PBEsol the conductance changes by over half within 0.1 eV of the chemical potential, so a small error in the levels would move it much."]}, "run_times": ["r²SCAN relaxation of a bulk crystal, in VASP, 2 runs (4 atoms): 65 to 144 s each on 16 vCPUs (AMD EPYC).", "r²SCAN bands of a bulk crystal, in VASP (4 atoms): 1,360 s on 32 vCPUs (Intel Xeon).", "PBEsol relaxation of a bulk crystal, in VASP, 2 runs (4 atoms): 24 to 29 s each on 16 vCPUs (AMD EPYC, Intel Xeon).", "PBEsol bands of a bulk crystal, in VASP (4 atoms): 480 s on 32 vCPUs (AMD EPYC).", "RPBE relaxation of a bulk crystal, in VASP, 2 runs (4 atoms): 26 to 50 s each on 16 vCPUs (AMD EPYC).", "RPBE bands of a bulk crystal, in VASP (4 atoms): 1,020 s on 32 vCPUs (AMD EPYC).", "PBEsol relaxation of a wire, in VASP, 2 runs (4 atoms): 21 to 34 s each on 16 vCPUs (Intel Xeon).", "r²SCAN relaxation of a wire, in VASP, 2 runs (4 atoms): 106 to 143 s each on 16 vCPUs (AMD EPYC).", "r²SCAN single point of a wire, in VASP, 3 runs (4 atoms): 92 to 707 s each on 16 vCPUs (Intel Xeon).", "r²SCAN bands of a wire, in VASP (4 atoms): 336 s on 16 vCPUs (AMD EPYC).", "r²SCAN single point of a bulk crystal, in VASP (4 atoms): 732 s on 16 vCPUs (AMD EPYC).", "PBEsol bands of a wire, in VASP (4 atoms): 244 s on 16 vCPUs (AMD EPYC).", "PBEsol single point of a wire, in VASP (4 atoms): 149 s on 16 vCPUs (AMD EPYC).", "PBEsol single point of a bulk crystal, in VASP (4 atoms): 391 s on 16 vCPUs (AMD EPYC).", "RPBE bands of a wire, in VASP (4 atoms): 217 s on 16 vCPUs (AMD EPYC).", "RPBE single point of a wire, in VASP (4 atoms): 81 s on 16 vCPUs (AMD EPYC).", "RPBE single point of a bulk crystal, in VASP (4 atoms): 335 s on 16 vCPUs (AMD EPYC)."]}